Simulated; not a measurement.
{"step": "cyclo[CCHCHCHCHCH]* → CHCHCHCHCHC*", "face": "TiN(100)", "about": "Part of a network of reactions for the thermal atomic layer deposition of TiN on itself. The slab was cut from the crystal at rev-vdW-DF2's lattice (a = 4.230 Å), and is 6.4 Å thick, with its lowest 50% of atoms held and N and Ti outermost. In rev-vdW-DF2 it had the lowest surface energy of 6 endings with the film's own formula, of 6 low-index faces that aren't polar, each in its smallest cell. In rev-vdW-DF2's tests of this slab with Cl, CO and an adatom, a finer k-mesh than the energies' moved an energy of adsorption by up to 0.03 eV (1.4%), a wider cell (where the site was the same) by 0.010 eV (0.5%), and more held layers by 0.12 eV (6.2%), where the percentages are of those energies' mean size. Its low work function can bring the program's warning of density in the vacuum, but 7.5 Å more vacuum moved the energies of NH₃, NH₂ and Br by under 0.001 eV (0.1% of their binding). Vibrations are taken on a rigid slab, so by the reduced mass the stretch of a bond to one of its N, other than H's, can be a quarter or more too low.", "method": "Plane-wave PAW DFT in our DFT code. rev-vdW-DF2 made the structures and vibrations, from starts that learned potentials proposed, and r²SCAN+rVV10, optB88-vdW and RPBE are single points on those structures. optB88-vdW is close kin to rev-vdW-DF2, so their agreement shows little, and RPBE has no dispersion, so it binds large fragments too weakly. A star marks what is adsorbed. Each fragment is alone in its cell on a clean face, where a film that grows is crowded and rough. Energies are electronic, with no zero-point energy unless they say so. The slab is Ti48N48, with its lowest 48 atoms held, in a cell of 1.07 nm² by 25 Å, with a dipole correction. Its k-mesh is 2×2 shifted for structures and 3×3 for energies, which are extrapolated from a Gaussian smearing of 0.2 eV. Each energy had a search for lower electronic states. rev-vdW-DF2's also tested for a magnet, and the other methods have spin only where it found one. Wavenumbers are with the slab held still, so by the reduced mass the stretch of a bond to one of its atoms is too low, by up to about half where that atom is much the lighter. Reactants and products are each at their lowest found, and apart, from runs that aren't among those timed here. Atoms count as bonded within 1.22 times the sum of their covalent radii plus 0.1 Å, and hollows of different stacking aren't told apart.", "search": "The learned potential PET-MAD began 18 scans and 40 guesses with the bonds half made, and refined the lowest, which it also tried at 24 other places. Another learned potential climbed from 32 copies of the lowest tops. DFT tried 3 of the lowest paths, and a lower one may exist. Moves between sites and conformers are taken to be faster than the step. One calculator jumped between all these structures, which is the likely cause of any warning on its trajectory's energy.", "known_errors": ["Against 15 barriers of small molecules on Ru, Rh, Ir and NiAl, derived from measurements (three are those of functionals that match molecular beams, one of them RPBE), the mean absolute error was 0.41 eV (46% of the mean size) in rev-vdW-DF2, 0.50 (55%) in r²SCAN+rVV10, 0.35 (39%) in optB88-vdW and 0.16 (18%) in RPBE. On average rev-vdW-DF2 put the 7 from the gas 0.56 eV (77%) too low, the 5 splittings on the surface 0.29 eV (31%) too low and the 3 recombinations 0.28 eV (22%) too high. In rev-vdW-DF2, 29 differences between them of over 0.2 eV (0.87 on average) were 58% off, and 86% had the right sign. So rev-vdW-DF2 missed our pass mark (0.2 eV and 25%, with differences under 50% off and 85% right in sign). RPBE met it. Trends between faces are barely tested. No measured case had a halogen, a precursor or a large ligand, or was on Mo or a silicide.", "A random 162 steps were searched again on PET-MAD alone, about three times as hard and from another seed. In rev-vdW-DF2 its top was over 0.1 eV lower (about 14% of a typical barrier) in 24, and that much higher in 11. Only 10 of the lower ones were converged saddles that lead to the products, and those were at most 0.5 eV lower.", "As a test of the program alone, VASP made r²SCAN+rVV10 single points on the same structures for 1099 steps of smaller fragments without spin. Its barriers differed from our DFT code's by a mean 0.004 eV (0.6% of their mean size), and by at most 0.03."], "outcome": "The top is a saddle that was converged on DFT's forces, with a negative curvature along its mode. DFT relaxations from its two sides gave the structures before and after it. Those could stop at 0.05 eV/Å, so either may be a shelf and no true minimum.", "top_above_the_reactants_eV": {"rev-vdW-DF2": 2.14, "r²SCAN+rVV10": 2.22, "optB88-vdW": 2.22, "RPBE": 2.97, "range": "0.83 eV, 35% of their mean size (0.08 eV without RPBE)"}, "reaction_energy_eV": {"rev-vdW-DF2": 1.87, "r²SCAN+rVV10": 1.87, "optB88-vdW": 1.91, "RPBE": 2.55, "range": "0.68 eV, 33% of their mean size (0.04 eV without RPBE)", "signs": "agree"}, "rates": {"about": "By transition-state theory, at kT/h over the highest in free energy of the top and the two sides, with no tunnelling, diffusion or count of equivalent paths. Where two fragments meet, a constant is per site, and is to be multiplied by both coverages. The adsorbate's atoms vibrate harmonically on a rigid slab, with imaginary modes and those under 50 cm⁻¹ raised to that, which understates the entropy of what is loosely bound.", "°C": [200, 300, 400], "forward": {"rev-vdW-DF2_zero_point_change_to_the_top_eV": -0.11, "rev-vdW-DF2_prefactor_over_the_top_at_300_°C_per_s": "3.1e+11", "log10_rate_constant_per_s": {"rev-vdW-DF2": [-10.3, -6.4, -3.7], "r²SCAN+rVV10": [-11.0, -7.0, -4.3], "optB88-vdW": [-11.1, -7.1, -4.3], "RPBE": [-19.1, -13.7, -9.9], "range": [8.8, 7.3, 6.2], "range_without_RPBE": [0.8, 0.7, 0.6]}}, "backward": {"rev-vdW-DF2_zero_point_change_to_the_top_eV": -0.03, "rev-vdW-DF2_prefactor_over_the_top_at_300_°C_per_s": "4.9e+12", "log10_rate_constant_per_s": {"rev-vdW-DF2": [10.1, 10.5, 10.9], "r²SCAN+rVV10": [9.3, 9.9, 10.3], "optB88-vdW": [9.7, 10.2, 10.6], "RPBE": [8.5, 9.3, 9.8], "range": [1.6, 1.2, 1.1], "range_without_RPBE": [0.8, 0.6, 0.6]}}}, "in_rev-vdW-DF2": {"apart": {"cyclo[CCHCHCHCHCH]*": "C to 1 Ti", "CHCHCHCHCHC*": "C to 1 N and 2 Ti; C to 1 Ti (×2); H to 1 Ti"}, "along_the_path": {"before": {"eV_against_the_top_on_the_structures_mesh": -1.45, "parting_C1–C10_Å": 1.5, "bonded": "C to 1 N and 1 Ti; C to 1 Ti (×3)"}, "top": {"eV_against_the_top_on_the_structures_mesh": 0.0, "parting_C1–C10_Å": 2.35, "bonded": "C to 1 N and 2 Ti; C to 1 Ti (×2)"}, "after": {"eV_against_the_top_on_the_structures_mesh": -0.17, "parting_C1–C10_Å": 3.0, "bonded": "C to 1 N and 2 Ti; C to 1 Ti (×3)"}}, "at_the_top": {"bonds_to_the_slab_Å": {"C1–N(s)": [1.42], "C1–Ti(s)": [2.1, 2.48], "C2–Ti(s)": [2.42], "C10–Ti(s)": [2.19]}, "own_bonds_Å": {"C1–C2": 1.43, "C2–C4": 1.44, "C4–C6": 1.39, "C6–C8": 1.45, "C8–C10": 1.36}, "bader_charge_e": -0.7, "bader_charges_e": {"C1": 0.0, "C2": -0.18, "C4": -0.06, "C6": -0.14, "C8": -0.04, "C10": -0.34}, "work_function_eV": {"clean": 3.17, "with_it": 3.39}, "d_band_centre_of_the_bonded_atoms_when_clean_eV": 0.79, "largest_move_of_a_slab_atom_Å": 0.2, "wavenumbers_cm-1": "294i 100 128 168 198 297 372 411 446 501 589 646 676 742 776 840 899 925 937 1022 1080 1158 1168 1247 1345 1397 1435 1513 2926 2957 3003 3018 3045", "structure_Å": "C1 0.00 0.00 1.25; C2 -0.44 -1.05 2.10; H3 0.28 -1.53 2.78; C4 -1.83 -1.14 2.44; H5 -2.24 -2.12 2.73; C6 -2.64 -0.02 2.60; H7 -3.66 -0.21 2.98; C8 -2.08 1.29 2.84; H9 -2.49 1.76 3.74; C10 -1.05 1.89 2.18; H11 -0.54 2.71 2.72; Ti(s) -0.19 -2.10 -0.06; Ti(s) 1.55 0.51 -0.07; N(s) -0.66 0.08 -0.01; Ti(s) -1.04 2.23 0.02"}}, "run_times": ["a search for a fragment's poses with the learned potential PET-MAD (107 atoms): 1,188 s on 16 vCPUs (Intel Xeon).", "a search for a step's saddles with the learned potential PET-MAD (107 atoms): 697 s on 16 vCPUs (AMD EPYC).", "rev-vdW-DF2 search for a saddle and its ends in our DFT code, with the learned potential PET-MAD choosing the steps, 2 runs (107 atoms): 306 to 1,718 s each on 16 vCPUs (AMD EPYC, Intel Xeon).", "rev-vdW-DF2 relaxation of a slab in our DFT code (96 atoms): 72 s on 16 vCPUs (Intel Xeon).", "rev-vdW-DF2 single point on a slab in our DFT code, with a search for lower electronic states, 3 runs (96 to 107 atoms): 53 to 643 s each on 16 vCPUs (AMD EPYC, Intel Xeon).", "r²SCAN+rVV10 single point on a slab in our DFT code, with a search for lower electronic states, 2 runs (96 to 107 atoms): 141 to 142 s each on 16 vCPUs (AMD EPYC).", "optB88-vdW single point on a slab in our DFT code, with a search for lower electronic states, 2 runs (96 to 107 atoms): 53 to 56 s each on 16 vCPUs (AMD EPYC, Intel Xeon).", "RPBE single point on a slab in our DFT code, with a search for lower electronic states, 2 runs (96 to 107 atoms): 75 to 125 s each on 16 vCPUs (Intel Xeon).", "searches for saddles and their ends with a learned potential, and not DFT (107 atoms): 25 s on one shared H100.", "rev-vdW-DF2 force constants of an adsorbate by finite differences in our DFT code, 2 runs (107 atoms): 628 to 670 s each on 16 vCPUs (AMD EPYC)."]}